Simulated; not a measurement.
{"formula": "LiDyGe", "space_group": "P-62m", "property": "Seebeck coefficient against doping and temperature", "of": {"carriers": "electrons"}, "method": {"name": "Boltzmann equation at a constant relaxation time, on r²SCAN's bands with spin–orbit coupling", "program": "VASP 6.6.1 and BoltzTraP2 26.3.1", "known_error": "In our tests on six undoped semimetals at 300 K, it had the wrong sign in four, and missed the measured coefficients by 9 to 177 μV/K. In later tests with our DFT code on ScAs and WSi₂, whose bands overlap by over 1 eV, it had the right signs, and missed their small coefficients by up to 7 μV/K. Our only test on a doped crystal whose bands overlap by over 0.1 eV in r²SCAN was Cu₃SbSe₄, which is really a semiconductor, and there it missed measured coefficients by up to 340 μV/K."}, "notes": ["The bands are VASP's, with its own PAW files, since our DFT code can't give spin–orbit coupling with the PAW files that we made to hold 4f in the core. So their gap without the coupling can differ from the ground state's.", "BoltzTraP2 interpolated the bands from 292 k-points that symmetry leaves distinct, and misses further points near the edges by about 1 meV.", "Each mass is that of one parabolic band with as many electrons and the same conductivity or Seebeck coefficient. Those are of the electrons alone, and count the undoped crystal's own among them.", "The values without an axis are for grains of all orientations side by side.", "While one sign of carrier conducts, the coefficient depends on how the relaxation time changes with energy, and not on its length. The second set of values has scattering in proportion to the density of states, which in doped crystals missed measurements by more, nearly always falling short, and sometimes had the wrong sign. Among undoped semimetals it had the measured sign in CoSi, NbP, NbAs, TaAs and ScAs, but on r²SCAN's bands not in Fe₂VAl.", "Doping only moves the Fermi level in the static crystal's bands, which is crude at 10²¹ per cm³. Phonon drag and polarons are left out, and whether the crystal can be so doped or so heated isn't calculated.", "The remaining notes are on the crystal's structure and ground state.", "Dy is calculated as trivalent, with its 4f electrons held in the core, so their moment and levels are left out. Its PAW file is pslibrary's, regenerated with an added f projector that was set by agreement with VASP."], "caution": "Some of these results are doubtful; see the notes after them.", "structure": {"cell": {"a": 7.053, "c": 4.228}, "sites": [["Li", "3f", 0.2329, 0, 0], ["Dy", "3g", 0.5775, 0, 0.5], ["Ge", "1b", 0, 0, 0.5], ["Ge", "2c", "1/3", "2/3", 0]], "relaxed_in": "r²SCAN", "starting_structure": "a calculated one from the Materials Project"}, "values": {"net_doping_per_cm3": [1e+18, 1e+19, 1e+20, 1e+21], "seebeck_coefficient_microvolt_per_K": {"300 K": [-42, -46, -50, -12], "600 K": [-36, -39, -61, -25], "900 K": [-28, -30, -50, -40]}, "seebeck_coefficient_with_scattering_by_density_of_states_microvolt_per_K": {"300 K": [-69, -67, -30, 10], "600 K": [-62, -61, -46, 11], "900 K": [-54, -53, -45, 10]}, "seebeck_coefficient_by_axis_microvolt_per_K": {"a": {"300 K": [4, -2, -34, 16], "600 K": [24, 20, -19, 11], "900 K": [39, 36, 11, -16]}, "c": {"300 K": [-62, -64, -55, -17], "600 K": [-60, -63, -75, -32], "900 K": [-53, -55, -70, -44]}}, "conductivity_over_relaxation_time_1e18_per_ohm_m_s": {"300 K": [11, 12, 18, 58], "600 K": [17, 17, 20, 56], "900 K": [22, 22, 24, 53]}, "conductivity_over_relaxation_time_by_axis_1e18_per_ohm_m_s": {"a": {"300 K": [5.1, 5.1, 6.4, 14], "600 K": [7.2, 7.1, 7.4, 13], "900 K": [9.3, 9.3, 9.1, 13]}, "c": {"300 K": [23, 25, 42, 150], "600 K": [35, 36, 46, 140], "900 K": [48, 48, 55, 140]}}, "undoped_seebeck_coefficient_microvolt_per_K": {"300 K": -41, "600 K": -35, "900 K": -27}, "undoped_seebeck_coefficient_with_scattering_by_density_of_states_microvolt_per_K": {"300 K": -69, "600 K": -62, "900 K": -54}, "undoped_seebeck_coefficient_by_axis_microvolt_per_K": {"a": {"300 K": 5, "600 K": 25, "900 K": 39}, "c": {"300 K": -62, "600 K": -60, "900 K": -53}}, "undoped_conductivity_over_relaxation_time_1e18_per_ohm_m_s": {"300 K": 11, "600 K": 16, "900 K": 22}, "undoped_conductivity_over_relaxation_time_by_axis_1e18_per_ohm_m_s": {"a": {"300 K": 5.1, "600 K": 7.2, "900 K": 9.3}, "c": {"300 K": 23, "600 K": 35, "900 K": 48}}, "undoped_carriers_of_each_sign_per_cm3": {"300 K": 3.8e+19, "600 K": 7.6e+19, "900 K": 1.3e+20}, "fermi_level_above_the_conduction_band_bottom_eV": {"300 K": [0.08, 0.09, 0.15, 0.45], "600 K": [0.1, 0.1, 0.15, 0.45], "900 K": [0.11, 0.12, 0.15, 0.43]}, "conductivity_mass_in_electron_masses": {"300 K": [0.12, 0.12, 0.16, 0.49], "600 K": [0.18, 0.18, 0.2, 0.5], "900 K": [0.24, 0.24, 0.26, 0.53]}, "seebeck_mass_in_electron_masses": {"300 K": [0.42, 0.42, 0.43, 0.4], "600 K": [0.45, 0.45, 0.46, 0.42], "900 K": [0.48, 0.48, 0.49, 0.47]}, "highest_power_factor_over_relaxation_time_1e10_W_per_m_K2_s": {"300 K": 4.6, "600 K": 10, "900 K": 14}, "doping_at_that_power_factor_per_cm3": {"300 K": 1e+20, "600 K": 2e+20, "900 K": 4e+20}, "seebeck_coefficient_at_that_power_factor_microvolt_per_K": {"300 K": -50, "600 K": -60, "900 K": -62}, "overlap_of_these_bands_eV": 0.15}, "ground_state": {"method": "r²SCAN", "program": "our DFT code", "energy_above_hull_meV_per_atom": 0, "magnetic_order_without_4f_moments": "none"}, "notes_on_the_results": {"notes": ["The undoped crystal's own electrons and holes change the coefficient by 10 μV/K or more up to 10¹⁹ per cm³ at 300 K, up to 10²⁰ at 600 K and up to 10²⁰ at 900 K, and the second set's often at heavier doping and lower temperature too. Those values hang on the overlap, and on giving electrons and holes the same relaxation time. r²SCAN can close a real gap. In our DFT code and without spin–orbit coupling, HSE06 gives these bands no gap.", "The bands have an overlap of 0.15 eV, against an overlap of 0.13 eV without spin–orbit coupling. A narrow gap or an overlap can change much with the method, and these results with it. The 4f electrons of Dy are held in the core. That leaves out their moments, which would scatter the carriers, and their levels, which may lie in the gap and trap them.", "Within 0.3 eV of their bottom, the conduction bands have minima at a point near k = (0.15, 0.13, 0) (6 valleys). Here k is in the reciprocal axes of the conventional cell. Valleys with a barrier of under 15 meV between them count as one.", "If the real crystal has a gap, even HSE06 may leave it too narrow or closed, since the structure was relaxed without one, which can move the bonds that set it.", "The undoped values hang on the overlap, and the coefficient above all on the assumption that electrons and holes have the same relaxation time.", "The highest power factor is sought among the dopings of 10¹⁷ to 10²¹ per cm³ that give the coefficient the carriers' own sign, and leave the Fermi level within 0.5 eV of the overlap. At 300, 600 and 900 K its coefficient is under 100 μV/K in size, so the carriers' own conduction of heat would leave a poor thermoelectric.", "The remaining notes are on the crystal's structure and ground state.", "Learned potentials relaxed some other structures of this formula and put them higher, and DFT didn't calculate them, so one may still be lower.", "The ground state's bands, in r²SCAN, touch or overlap only slightly, and that functional can close a real gap."]}, "run_times": {"this_property": ["VASP, r²SCAN single point, 2 runs (9 atoms): 94 s (45 k-points, light settings) and 3.1 min (360 k-points) on 4 vCPUs (AMD EPYC).", "VASP, r²SCAN single point with band energies (9 atoms, 324 k-points, bands at 315 k-points): 11 min on 16 vCPUs (AMD EPYC).", "VASP, r²SCAN+SOC single point with band energies, 4 runs (9 atoms, 360 k-points): from 25 min (bands at 57 k-points) to 33 min (bands at 30 k-points) on 16 vCPUs (AMD EPYC), summing to 2.0 h.", "BoltzTraP2, band interpolation and Boltzmann transport (9 atoms, 18 bands, 292 irreducible k-points): 19 s on 4 vCPUs (AMD EPYC).", "BoltzTraP2, band interpolation and search for valleys (9 atoms, 18 bands, 292 irreducible k-points): 14 s on 4 vCPUs (AMD EPYC).", "Together these used 35 vCPU-hours."]}}